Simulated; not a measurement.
{"formula": "Ca6PtO8", "space_group": "Fm-3m", "property": "band gap under pressure", "method": {"name": "r²SCAN, from cells of slightly less and more volume with the shape and atoms relaxed, at 0 K", "program": "dft", "known_error": "In our tests of r²SCAN on nine mostly stiff crystals without moments, the gap's dE/d ln V was on average 1.0 eV from the measured one and its dE/dP 7 meV per GPa, though a soft crystal's error per GPa can be many times that."}, "notes": ["The slopes leave out spin–orbit coupling, which can change them.", "The remaining notes are on the crystal's structure and ground state.", "In our tests on compounds of Rh, Ir, Pd, Pt or Au with oxygen or a halogen, the gap in r²SCAN was typically 30 to 50% narrower than HSE06's, which may itself be too wide.", "With spin–orbit coupling a gap in r²SCAN is usually too narrow, so it needn't be nearer the real one than the gap without."], "caution": "Some of these results are doubtful; see the notes after them.", "structure": {"cell": {"a": 9.444}, "sites": [["Ca", "24d", 0, 0.25, 0.25], ["Pt", "4a", 0, 0, 0], ["O", "8c", 0.25, 0.25, 0.25], ["O", "24e", 0.2206, 0, 0]], "relaxed_in": "r²SCAN", "starting_structure": "a guess, made by putting other elements into another crystal's structure, and relaxing or resizing it with learned potentials"}, "values": {"gap_slope_with_pressure_meV_per_GPa": 6.1, "gap_slope_with_log_volume_eV": -0.69, "least_direct_gap_slope_with_log_volume_eV": -0.69, "hydrostatic_bulk_modulus_GPa": 113}, "ground_state": {"method": "r²SCAN", "program": "dft", "energy_above_hull_meV_per_atom": 0, "band_gap_eV": 2.26, "band_gap_with_spin_orbit_eV": 2.11, "magnetic_order": "none"}, "notes_on_the_results": {"notes": ["With 2% less and more volume (steps of 0.02 in ln V), and the shape and atoms relaxed, the pressure changes by +2.36 and −2.17 GPa, which is a bulk modulus of 113 GPa.", "The r²SCAN gap changes by +13 meV when squeezed and by −15 meV when stretched, so dE/d ln V is −0.69 eV and dE/dP is 6.1 meV per GPa.", "The gap stays direct, so the least direct gap has nearly the same slope.", "A slope of under 1 eV in the volume is within the method's error, so even its sign is unsure."]}, "run_times": {"this_property": ["r²SCAN relaxation in a fixed cell, 3 runs (15 atoms, 6×6×6 k-mesh): from 7 s (3 steps) to 13 s (1 step) on 16 vCPUs (AMD EPYC), summing to 28 s.", "r²SCAN single point with band energies, 3 runs (15 atoms, 4×4×4 k-mesh, bands at 22 k-points): 12 to 13 s each on 4 vCPUs (AMD EPYC), summing to 38 s.", "Together these used 10 vCPU-minutes."]}}